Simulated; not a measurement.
{"formula": "KSeH", "space_group": "R3m", "property": "spin–orbit splittings at the band edges", "method": {"name": "r²SCAN with spin–orbit coupling", "program": "dft", "known_error": "In our tests on 11 semiconductors with no atom heavier than tellurium, r²SCAN's split-off energies were typically 5% under the measured ones (in Carrier and Wei, arXiv:cond-mat/0403409), while its gaps are usually too narrow, and its spin splittings have had only one test against measurement (Sakano et al., arXiv:1205.3005)."}, "notes": ["The bands, and so the gap, were made self-consistent with spin–orbit coupling, with no atom moved.", "The remaining notes are on the crystal's structure and ground state.", "The gap in r²SCAN+rVV10 is typically 20 to 30% too narrow, by our tests."], "values": {"r²SCAN_gap_without_the_coupling_eV": 3.31, "r²SCAN_gap_with_the_coupling_eV": 3.19, "valence_top_at": "Γ", "conduction_bottom_at": "Γ", "valence_spin_splitting_meV": 0, "valence_spin_splitting_coefficient_α_eV_Å": "under 0.05", "conduction_spin_splitting_meV": 0, "conduction_spin_splitting_coefficient_α_eV_Å": 0.13}, "structure": {"cell": {"a": 5.098, "c": 9.946}, "sites": [["K", "3a", 0, 0, 0], ["H", "3a", 0, 0, 0.3542], ["Se", "3a", 0, 0, 0.5022]], "relaxed_in": "r²SCAN+rVV10", "starting_structure": "a calculated one, made by putting other elements into a structure from the Materials Project or the Crystallography Open Database and relaxing it with the learned potential PET-OMat"}, "ground_state": {"method": "r²SCAN+rVV10", "program": "dft", "energy_above_hull_meV_per_atom": 0, "magnetic_order": "none"}, "notes_on_the_results": {"notes": ["Without the coupling, neither edge is a threefold level that lies clear of the other bands, so no split-off energy is given.", "Spins at the valence edge: the band's two branches lie within 1 meV of each other. Near Γ they have no splitting that is linear in k, or one with a coefficient under 0.05 eV Å.", "Spins at the conduction edge: the band's two branches lie within 1 meV of each other. Near Γ they part by 2αk, with a linear coefficient α of 0.13 eV Å across [0 0 1] and next to nothing along it. The spins circle round the point at right angles to k, in Rashba's pattern. Their component along any one axis makes up at most 50% of their squared length, with each direction of k weighted by its splitting squared. Rashba's pattern makes up 100% of the spins' squared length, with the same weights."]}, "run_times": {"this_property": ["r²SCAN single point, 2 runs (3 atoms): 4 s (5×5×5 k-mesh) and 5 s (676 k-points) on 4 vCPUs (AMD EPYC).", "r²SCAN single point with band energies, 2 runs (3 atoms, 5×5×5 k-mesh): 4 s (bands at 3 k-points) and 5 s (bands at 80 k-points) on 4 vCPUs (AMD EPYC).", "r²SCAN+SOC single point with band energies (3 atoms, 5×5×5 k-mesh, with a search for the band edges over many further k-points): 7 s on 4 vCPUs (AMD EPYC).", "Together these used 1.7 vCPU-minutes."]}}